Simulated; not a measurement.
{"formula": "Rb2SnCl4F2", "space_group": "C2/m", "property": "orbital make-up of the electronic states", "method": {"name": "r²SCAN+rVV10, with Löwdin's projections of the states", "program": "our DFT code", "known_error": "In our tests on 61 crystals, our DFT code and VASP agreed within 0.05 eV on a centre and 1 point on a share nine times in ten, but another choice of orbitals often changes a share by 10 to 60% of itself, and typically moves a centre by 0.1 eV, or by 0.3 for an early metal's d and 0.7 for a metal's p."}, "notes": ["Our DFT code projects the states on free atoms' orbitals, made orthogonal by Löwdin's method, and our own script averages over energy, so counts and shares are approximate.", "A shell's centre is the mean energy of the middle 80% of its filled states, over all its element's atoms, and its marks are the means around their 10% and 90% points. Its count includes its share of the bonds, so a formally empty shell has one too.", "What a shell has below the lowest energy that is counted, as in the 2s bands of N, O and F, is left out, so its count can be short.", "Energies are from the valence-band top, and states are counted down to −12 eV, or −17 for Rb 4p and Sn 5s. A shell may have gaps between its marks, so its centre is a mean and needn't be a level. Weight in a distant band can pull a mark far out, and the centre too.", "The shares of the highest filled and the lowest empty state are means over any states that are degenerate with them. Those within 0.3 eV can differ, since a flatter band nearby can outweigh that state.", "The rest of the states lies in shells that aren't named, such as most elements' outer s, or in no orbital, as between the atoms. Most metals' empty p shells aren't projected on, so their neighbours' counts and shares take in part of that weight.", "These states are calculated without spin–orbit coupling, which would split Rb 4p and Sn 5p.", "The remaining notes are on the crystal's structure and ground state.", "The gap of a halide in r²SCAN+rVV10 is typically 25 to 35% too narrow, by our tests."], "values": {"filled_shells": {"Rb 4p": {"electrons_per_atom": 6.0, "centre_eV": -8.27, "lower_mark_eV": -8.4, "upper_mark_eV": -8.2}, "Sn 5s": {"electrons_per_atom": 0.8, "centre_eV": -6.92, "lower_mark_eV": -14.0, "upper_mark_eV": -5.8}, "Sn 5p": {"electrons_per_atom": 0.9, "centre_eV": -3.36, "lower_mark_eV": -4.0, "upper_mark_eV": -2.0}, "Cl 3p": {"electrons_per_atom": 5.5, "centre_eV": -1.17, "lower_mark_eV": -3.1, "upper_mark_eV": -0.3}, "F 2p": {"electrons_per_atom": 5.6, "centre_eV": -2.57, "lower_mark_eV": -4.4, "upper_mark_eV": -1.5}}, "shares_within_0.3_eV_of_the_valence_band_top_percent": {"Cl 3p": 98, "F 2p": 2, "the rest": 1}, "shares_within_0.3_eV_of_the_conduction_band_bottom_percent": {"Sn 5s": 43, "Cl 3p": 27, "F 2p": 11, "the rest": 19}, "shares_of_the_highest_filled_state_percent": {"Cl 3p": 99, "the rest": 1}, "shares_of_the_lowest_empty_state_percent": {"Sn 5s": 37, "Cl 3p": 23, "F 2p": 9, "the rest": 30}}, "structure": {"cell": {"a": 11.274, "b": 7.011, "c": 5.647, "beta": 101.52}, "sites": [["Rb", "4i", 0.3305, 0, 0.6745], ["Sn", "2a", 0, 0, 0], ["Cl", "8j", 0.0967, 0.2485, 0.8032], ["F", "4i", 0.1419, 0, 0.2708]], "relaxed_in": "r²SCAN+rVV10", "starting_structure": "a calculated one from the Alexandria database"}, "ground_state": {"method": "r²SCAN+rVV10", "program": "our DFT code", "energy_above_hull_meV_per_atom": 34, "magnetic_order": "none"}, "notes_on_the_results": {"notes": ["The highest energy at which Rb 4p holds most of the states is −8.16 eV, and the next band begins 1.90 eV above that."]}, "run_times": {"this_property": ["Our DFT code, r²SCAN+rVV10 single point with density of states (9 atoms, 5×5×5 k-mesh, 10×10×10 k-mesh for the density of states): 25 s on 16 vCPUs (Intel Xeon)."]}}